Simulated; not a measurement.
{"formula": "Ni7Sn3", "space_group": "C2/m", "property": "Bader charges", "method": {"name": "r²SCAN, with Bader's analysis of the density", "program": "our DFT code", "known_error": "In our tests on over 100 crystals, our DFT code's and VASP's mean charges of an element differed by 0.01 e in the median, and by about 0.3 e at most, in perchlorates, where our DFT code's match a calculation with all the electrons."}, "notes": ["Sites are numbered by element in the order of the structure's list, and are given only where an element's atoms differ by 0.05 e or more.", "A Bader charge is not an oxidation state: in a salt it's usually smaller, and in an alloy it also counts how the atoms share the space.", "Our own script averages the atoms' charges, and gives any maximum of the density on a bond between two like atoms of a non-metal or metalloid to those atoms.", "Electrons between the atoms, as in an electride, count as an atom's unless the density has a maximum there.", "The values leave out spin–orbit coupling."], "values": {"mean_charges_e": {"Ni": -0.2, "Sn": 0.48}, "charges_of_unlike_sites_e": {"Ni1": -0.19, "Ni2": -0.25, "Ni3": -0.19, "Ni4": -0.18, "Sn1": 0.53, "Sn2": 0.45}, "mean_basin_volumes_Å3": {"Ni": 12.1, "Sn": 15.6}}, "structure": {"cell": {"a": 13.651, "b": 3.777, "c": 5.263, "beta": 103.84}, "sites": [["Ni", "2a", 0, 0, 0], ["Ni", "4i", 0.1964, 0, 0.6251], ["Ni", "4i", 0.4005, 0, 0.1784], ["Ni", "4i", 0.4047, 0, 0.6866], ["Sn", "2c", 0, 0, 0.5], ["Sn", "4i", 0.1927, 0, 0.1411]], "relaxed_in": "r²SCAN", "starting_structure": "a calculated one from the Alexandria database"}, "ground_state": {"method": "r²SCAN", "program": "our DFT code", "energy_above_hull_meV_per_atom": 77, "magnetic_order": "none"}, "run_times": {"this_property": ["Our DFT code, r²SCAN single point with Bader charges (10 atoms, 756 k-points): 23 s on 16 vCPUs (AMD EPYC)."]}}